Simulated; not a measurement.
{"formula": "MgAl6O10", "space_group": "Cm", "property": "electric field gradients and quadrupole couplings", "method": {"name": "r²SCAN", "program": "dft", "known_error": "In our tests on 74 crystals, 83 quadrupole couplings of various elements lay typically 10% from the measured ones, and within 25% four times in five, though small ones can be far off."}, "notes": ["The gradients are for atoms at rest. Vzz is the tensor's principal value of largest size. A coupling is the size of eQVzz/h, for the isotope's tabulated quadrupole moment Q (Stone, IAEA, INDC(NDS)-0833, 2021). A site's number counts its element's sites in the structure's order.", "The remaining notes are on the crystal's structure and ground state.", "The gap in r²SCAN is typically 20 to 30% too narrow, by our tests."], "caution": "Some of these results are doubtful; see the notes after them.", "structure": {"cell": {"a": 9.711, "b": 5.671, "c": 23.301, "beta": 98.27}, "sites": [["Mg", "2a", 0.0003, 0, 0.0002], ["Mg", "2a", 0.0597, 0, 0.1562], ["Mg", "2a", 0.203, 0, 0.6025], ["Mg", "2a", 0.4093, 0, 0.2078], ["Al", "2a", 0.1501, 0, 0.3896], ["Al", "2a", 0.2662, 0, 0.7605], ["Al", "2a", 0.3224, 0, 0.9799], ["Al", "2a", 0.4691, 0, 0.3631], ["Al", "2a", 0.5254, 0, 0.5814], ["Al", "2a", 0.5301, 0, 0.0809], ["Al", "2a", 0.6046, 0, 0.8087], ["Al", "2a", 0.6632, 0, 0.9556], ["Al", "2a", 0.7327, 0, 0.6826], ["Al", "2a", 0.7343, 0, 0.1817], ["Al", "2a", 0.8079, 0, 0.4099], ["Al", "2a", 0.8667, 0, 0.5574], ["Al", "2a", 0.9365, 0, 0.284], ["Al", "2a", 0.947, 0, 0.788], ["Al", "4b", 0.0868, 0.2491, 0.4841], ["Al", "4b", 0.1871, 0.2521, 0.2838], ["Al", "4b", 0.2828, 0.2477, 0.081], ["Al", "4b", 0.3831, 0.2507, 0.8822], ["Al", "4b", 0.4854, 0.2465, 0.6825], ["O", "2a", 0.0765, 0, 0.7309], ["O", "2a", 0.0914, 0, 0.2434], ["O", "2a", 0.1719, 0, 0.521], ["O", "2a", 0.1966, 0, 0.0357], ["O", "2a", 0.2807, 0, 0.3329], ["O", "2a", 0.2951, 0, 0.8356], ["O", "2a", 0.3792, 0, 0.1255], ["O", "2a", 0.4004, 0, 0.637], ["O", "2a", 0.4758, 0, 0.9313], ["O", "2a", 0.4988, 0, 0.4381], ["O", "2a", 0.583, 0, 0.7291], ["O", "2a", 0.6053, 0, 0.2374], ["O", "2a", 0.6795, 0, 0.5332], ["O", "2a", 0.6831, 0, 0.036], ["O", "2a", 0.7862, 0, 0.3298], ["O", "2a", 0.789, 0, 0.8292], ["O", "2a", 0.8642, 0, 0.1298], ["O", "2a", 0.8873, 0, 0.6384], ["O", "2a", 0.9682, 0, 0.9191], ["O", "2a", 0.9924, 0, 0.4308], ["O", "4b", 0.0169, 0.2523, 0.8275], ["O", "4b", 0.0402, 0.2364, 0.331], ["O", "4b", 0.1274, 0.278, 0.6377], ["O", "4b", 0.1418, 0.2795, 0.1301], ["O", "4b", 0.2202, 0.2525, 0.429], ["O", "4b", 0.2494, 0.2484, 0.9354], ["O", "4b", 0.3284, 0.2783, 0.2374], ["O", "4b", 0.3387, 0.2663, 0.7291], ["O", "4b", 0.4257, 0.2239, 0.0362], ["O", "4b", 0.4527, 0.2489, 0.5371]], "relaxed_in": "r²SCAN", "starting_structure": "a calculated one from the Alexandria database"}, "values": {"sites": {"Mg1": {"Vzz_1e21_V_per_m2": -2.38, "asymmetry": 0.08, "isotope": "25Mg", "quadrupole_coupling_size_MHz": 11.4, "highest_NQR_line_MHz": 3.43}, "Mg2": {"Vzz_1e21_V_per_m2": 1.32, "asymmetry": 0.16, "isotope": "25Mg", "quadrupole_coupling_size_MHz": 6.34, "highest_NQR_line_MHz": 1.89}, "Mg3": {"Vzz_1e21_V_per_m2": -2.24, "asymmetry": 0.08, "isotope": "25Mg", "quadrupole_coupling_size_MHz": 10.8, "highest_NQR_line_MHz": 3.23}, "Mg4": {"Vzz_1e21_V_per_m2": -0.84, "asymmetry": 0.2, "isotope": "25Mg", "quadrupole_coupling_size_MHz": 4.04, "highest_NQR_line_MHz": 1.2}, "Al1": {"Vzz_1e21_V_per_m2": -2.41, "asymmetry": 0.21, "Vzz_axis": "along b", "isotope": "27Al", "quadrupole_coupling_size_MHz": 8.54, "highest_NQR_line_MHz": 2.54}, "Al2": {"Vzz_1e21_V_per_m2": -3.09, "asymmetry": 0.11, "Vzz_axis": "towards a neighbouring O", "isotope": "27Al", "quadrupole_coupling_size_MHz": 11.0, "highest_NQR_line_MHz": 3.28}, "Al3": {"Vzz_1e21_V_per_m2": 1.58, "asymmetry": 0.68, "Vzz_axis": "at 83° to its shortest bond (to O)", "isotope": "27Al", "quadrupole_coupling_size_MHz": 5.59, "highest_NQR_line_MHz": 1.56}, "Al4": {"Vzz_1e21_V_per_m2": -3.12, "asymmetry": 0.12, "Vzz_axis": "towards a neighbouring O", "isotope": "27Al", "quadrupole_coupling_size_MHz": 11.1, "highest_NQR_line_MHz": 3.31}, "Al5": {"Vzz_1e21_V_per_m2": 1.59, "asymmetry": 0.65, "Vzz_axis": "at 83° to its shortest bond (to O)", "isotope": "27Al", "quadrupole_coupling_size_MHz": 5.62, "highest_NQR_line_MHz": 1.58}, "Al6": {"Vzz_1e21_V_per_m2": 1.21, "asymmetry": 0.51, "Vzz_axis": "at 85° to its shortest bond (to O)", "isotope": "27Al", "quadrupole_coupling_size_MHz": 4.27, "highest_NQR_line_MHz": 1.22}, "Al7": {"Vzz_1e21_V_per_m2": 2.99, "asymmetry": 0.04, "Vzz_axis": "towards a neighbouring O", "isotope": "27Al", "quadrupole_coupling_size_MHz": 10.6, "highest_NQR_line_MHz": 3.18}, "Al8": {"Vzz_1e21_V_per_m2": 2.41, "asymmetry": 0.32, "Vzz_axis": "towards a neighbouring O", "isotope": "27Al", "quadrupole_coupling_size_MHz": 8.55, "highest_NQR_line_MHz": 2.51}, "Al9": {"Vzz_1e21_V_per_m2": 1.57, "asymmetry": 0.04, "Vzz_axis": "towards a neighbouring O", "isotope": "27Al", "quadrupole_coupling_size_MHz": 5.58, "highest_NQR_line_MHz": 1.67}, "Al10": {"Vzz_1e21_V_per_m2": -0.95, "asymmetry": 0.09, "Vzz_axis": "at 46° to its shortest bond (to O)", "isotope": "27Al", "quadrupole_coupling_size_MHz": 3.38, "highest_NQR_line_MHz": 1.01}, "Al11": {"Vzz_1e21_V_per_m2": 3.06, "asymmetry": 0.04, "Vzz_axis": "towards a neighbouring O", "isotope": "27Al", "quadrupole_coupling_size_MHz": 10.9, "highest_NQR_line_MHz": 3.26}, "Al12": {"Vzz_1e21_V_per_m2": 2.65, "asymmetry": 0.29, "Vzz_axis": "towards a neighbouring O", "isotope": "27Al", "quadrupole_coupling_size_MHz": 9.39, "highest_NQR_line_MHz": 2.77}, "Al13": {"Vzz_1e21_V_per_m2": 0.56, "asymmetry": 0.88, "Vzz_axis": "at 71° to its shortest bond (to O)", "isotope": "27Al", "quadrupole_coupling_size_MHz": 1.99, "highest_NQR_line_MHz": 0.536}, "Al14": {"Vzz_1e21_V_per_m2": -2.42, "asymmetry": 0.21, "Vzz_axis": "along b", "isotope": "27Al", "quadrupole_coupling_size_MHz": 8.56, "highest_NQR_line_MHz": 2.55}, "Al15": {"Vzz_1e21_V_per_m2": -3.2, "asymmetry": 0.76, "Vzz_axis": "towards a neighbouring O", "isotope": "27Al", "quadrupole_coupling_size_MHz": 11.3, "highest_NQR_line_MHz": 3.12}, "Al16": {"Vzz_1e21_V_per_m2": -0.74, "asymmetry": 0.78, "Vzz_axis": "at 31° to its shortest bond (to O)", "isotope": "27Al", "quadrupole_coupling_size_MHz": 2.63, "highest_NQR_line_MHz": 0.72}, "Al17": {"Vzz_1e21_V_per_m2": 1.04, "asymmetry": 0.95, "Vzz_axis": "at 86° to its shortest bond (to O)", "isotope": "27Al", "quadrupole_coupling_size_MHz": 3.69, "highest_NQR_line_MHz": 0.985}, "Al18": {"Vzz_1e21_V_per_m2": -3.1, "asymmetry": 0.77, "Vzz_axis": "towards a neighbouring O", "isotope": "27Al", "quadrupole_coupling_size_MHz": 11.0, "highest_NQR_line_MHz": 3.02}, "Al19": {"Vzz_1e21_V_per_m2": -1.15, "asymmetry": 0.98, "isotope": "27Al", "quadrupole_coupling_size_MHz": 4.09, "highest_NQR_line_MHz": 1.08}, "O1": {"Vzz_1e21_V_per_m2": 3.33, "asymmetry": 0.31, "isotope": "17O", "quadrupole_coupling_size_MHz": 2.06, "highest_NQR_line_MHz": 0.607}, "O2": {"Vzz_1e21_V_per_m2": -0.7, "asymmetry": 0.29, "isotope": "17O", "quadrupole_coupling_size_MHz": 0.435, "highest_NQR_line_MHz": 0.129}, "O3": {"Vzz_1e21_V_per_m2": -5.74, "asymmetry": 0.28, "isotope": "17O", "quadrupole_coupling_size_MHz": 3.55, "highest_NQR_line_MHz": 1.05}, "O4": {"Vzz_1e21_V_per_m2": -1.58, "asymmetry": 0.27, "isotope": "17O", "quadrupole_coupling_size_MHz": 0.976, "highest_NQR_line_MHz": 0.289}, "O5": {"Vzz_1e21_V_per_m2": 3.04, "asymmetry": 0.31, "isotope": "17O", "quadrupole_coupling_size_MHz": 1.88, "highest_NQR_line_MHz": 0.554}, "O6": {"Vzz_1e21_V_per_m2": -7.2, "asymmetry": 0.59, "isotope": "17O", "quadrupole_coupling_size_MHz": 4.46, "highest_NQR_line_MHz": 1.26}, "O7": {"Vzz_1e21_V_per_m2": -1.01, "asymmetry": 0.24, "isotope": "17O", "quadrupole_coupling_size_MHz": 0.626, "highest_NQR_line_MHz": 0.186}, "O8": {"Vzz_1e21_V_per_m2": -1.54, "asymmetry": 0.17, "isotope": "17O", "quadrupole_coupling_size_MHz": 0.955, "highest_NQR_line_MHz": 0.285}, "O9": {"Vzz_1e21_V_per_m2": 3.37, "asymmetry": 0.21, "isotope": "17O", "quadrupole_coupling_size_MHz": 2.09, "highest_NQR_line_MHz": 0.621}, "O10": {"Vzz_1e21_V_per_m2": -7.15, "asymmetry": 0.56, "isotope": "17O", "quadrupole_coupling_size_MHz": 4.42, "highest_NQR_line_MHz": 1.26}, "O11": {"Vzz_1e21_V_per_m2": 1.42, "asymmetry": 0.34, "isotope": "17O", "quadrupole_coupling_size_MHz": 0.878, "highest_NQR_line_MHz": 0.258}, "O12": {"Vzz_1e21_V_per_m2": -1.81, "asymmetry": 0.07, "isotope": "17O", "quadrupole_coupling_size_MHz": 1.12, "highest_NQR_line_MHz": 0.336}, "O13": {"Vzz_1e21_V_per_m2": 3.41, "asymmetry": 0.17, "isotope": "17O", "quadrupole_coupling_size_MHz": 2.11, "highest_NQR_line_MHz": 0.63}, "O14": {"Vzz_1e21_V_per_m2": 2.22, "asymmetry": 0.23, "isotope": "17O", "quadrupole_coupling_size_MHz": 1.38, "highest_NQR_line_MHz": 0.409}, "O15": {"Vzz_1e21_V_per_m2": 1.45, "asymmetry": 0.34, "isotope": "17O", "quadrupole_coupling_size_MHz": 0.898, "highest_NQR_line_MHz": 0.263}, "O16": {"Vzz_1e21_V_per_m2": 3.31, "asymmetry": 0.12, "isotope": "17O", "quadrupole_coupling_size_MHz": 2.05, "highest_NQR_line_MHz": 0.612}, "O17": {"Vzz_1e21_V_per_m2": -1.87, "asymmetry": 0.59, "isotope": "17O", "quadrupole_coupling_size_MHz": 1.16, "highest_NQR_line_MHz": 0.327}, "O18": {"Vzz_1e21_V_per_m2": 2.51, "asymmetry": 0.18, "isotope": "17O", "quadrupole_coupling_size_MHz": 1.56, "highest_NQR_line_MHz": 0.464}, "O19": {"Vzz_1e21_V_per_m2": -5.7, "asymmetry": 0.31, "isotope": "17O", "quadrupole_coupling_size_MHz": 3.53, "highest_NQR_line_MHz": 1.04}, "O20": {"Vzz_1e21_V_per_m2": 3.33, "asymmetry": 0.08, "isotope": "17O", "quadrupole_coupling_size_MHz": 2.06, "highest_NQR_line_MHz": 0.618}, "O21": {"Vzz_1e21_V_per_m2": -6.33, "asymmetry": 0.52, "isotope": "17O", "quadrupole_coupling_size_MHz": 3.92, "highest_NQR_line_MHz": 1.12}, "O22": {"Vzz_1e21_V_per_m2": 3.52, "asymmetry": 0.6, "isotope": "17O", "quadrupole_coupling_size_MHz": 2.18, "highest_NQR_line_MHz": 0.616}, "O23": {"Vzz_1e21_V_per_m2": 1.17, "asymmetry": 0.83, "isotope": "17O", "quadrupole_coupling_size_MHz": 0.723, "highest_NQR_line_MHz": 0.197}, "O24": {"Vzz_1e21_V_per_m2": -1.72, "asymmetry": 0.75, "isotope": "17O", "quadrupole_coupling_size_MHz": 1.06, "highest_NQR_line_MHz": 0.293}, "O25": {"Vzz_1e21_V_per_m2": -6.32, "asymmetry": 0.53, "isotope": "17O", "quadrupole_coupling_size_MHz": 3.91, "highest_NQR_line_MHz": 1.12}, "O26": {"Vzz_1e21_V_per_m2": -6.66, "asymmetry": 0.48, "isotope": "17O", "quadrupole_coupling_size_MHz": 4.12, "highest_NQR_line_MHz": 1.19}, "O27": {"Vzz_1e21_V_per_m2": -1.69, "asymmetry": 0.27, "isotope": "17O", "quadrupole_coupling_size_MHz": 1.05, "highest_NQR_line_MHz": 0.309}, "O28": {"Vzz_1e21_V_per_m2": 3.83, "asymmetry": 0.59, "isotope": "17O", "quadrupole_coupling_size_MHz": 2.37, "highest_NQR_line_MHz": 0.672}, "O29": {"Vzz_1e21_V_per_m2": -1.24, "asymmetry": 0.73, "isotope": "17O", "quadrupole_coupling_size_MHz": 0.769, "highest_NQR_line_MHz": 0.213}, "O30": {"Vzz_1e21_V_per_m2": -6.63, "asymmetry": 0.5, "isotope": "17O", "quadrupole_coupling_size_MHz": 4.1, "highest_NQR_line_MHz": 1.18}}}, "ground_state": {"method": "r²SCAN", "program": "dft", "energy_above_hull_meV_per_atom": 60, "magnetic_order": "none"}, "notes_on_the_results": {"notes": ["By Löwdin's projections, Al15's p orbital along the axis of Vzz holds 0.44 electrons, and the two across it 0.40 each on average; Al18's p orbital along the axis of Vzz holds 0.44 electrons, and the two across it 0.40 each on average; Al4's p orbital along the axis of Vzz holds 0.39 electrons, and the two across it 0.37 each on average. These counts move charge from anions to cations, so they compare only between sites with like neighbours, and to about 0.03 electron. In our tests an imbalance of under 0.2 electron followed the gradient poorly.", "Where the asymmetry is near 1, Vzz's sign and axis say little.", "The remaining notes are on the crystal's structure and ground state.", "Another structure of this formula, one from the Materials Project in space group Cm too but with its atoms arranged differently, lies 22 meV per atom below the crystal."]}, "run_times": {"this_property": ["r²SCAN single point with electric field gradients (68 atoms, 64 k-points): 33 s on 16 vCPUs (AMD EPYC).", "r²SCAN single point (68 atoms, 64 k-points): 81 s on 16 vCPUs (AMD EPYC).", "Together these used 30 vCPU-minutes."]}}